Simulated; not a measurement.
{"formula": "Zn2NF", "space_group": "Pna2_1", "property": "spin–orbit splittings at the band edges", "method": {"name": "r²SCAN with spin–orbit coupling", "program": "dft", "known_error": "In our tests on 11 semiconductors with no atom heavier than tellurium, r²SCAN's split-off energies were typically 5% under the measured ones (in Carrier and Wei, arXiv:cond-mat/0403409), while its gaps are usually too narrow, and its spin splittings have had only one test against measurement (Sakano et al., arXiv:1205.3005)."}, "notes": ["The bands, and so the gap, were made self-consistent with spin–orbit coupling, with no atom moved.", "Coordinates of k are in the reciprocal axes of the conventional cell.", "The remaining notes are on the crystal's structure and ground state.", "The gap in r²SCAN is typically 20 to 30% too narrow, by our tests."], "caution": "The crystal's structure or ground state is in some doubt; see the notes after the results.", "values": {"r²SCAN_gap_without_the_coupling_eV": 2.03, "r²SCAN_gap_with_the_coupling_eV": 2.03, "valence_top_at": "near k = (0, 0.08, 0)", "conduction_bottom_at": "Γ", "valence_spin_splitting_meV": 1, "conduction_spin_splitting_meV": 0, "conduction_spin_splitting_coefficient_α_eV_Å": "under 0.05"}, "measured": ["Measured on Zn2NF (phase not stated): band gap 2.8 eV."], "structure": {"cell": {"a": 5.866, "b": 7.356, "c": 6.004}, "sites": [["Zn", "4a", 0.0285, 0.0037, 0], ["Zn", "4a", 0.0877, 0.6522, 0.2461], ["N", "4a", 0.0846, 0.1242, 0.7369], ["F", "4a", 0.0782, 0.5373, 0.5702]], "relaxed_in": "r²SCAN", "starting_structure": "a guess, made by putting other elements into another crystal's structure, and relaxing or resizing it with learned potentials"}, "ground_state": {"method": "r²SCAN", "program": "dft", "energy_above_hull_meV_per_atom": 8, "magnetic_order": "none"}, "notes_on_the_results": {"notes": ["Without the coupling, neither edge is a threefold level that lies clear of the other bands, so no split-off energy is given.", "Spins at the valence edge: the band's two branches lie 1.1 meV apart. The edge lies 0.071 Å⁻¹ from Γ, where time reversal makes them meet, and 1.4 meV higher than the band there. That is more than the splitting, so the edge has been moved by something else, and no linear coefficient describes it.", "Spins at the conduction edge: the band's two branches lie within 1 meV of each other. Near Γ they have no splitting that is linear in k, or one with a coefficient under 0.05 eV Å. The fit gives about 0.006, which is too small to be resolved here.", "The remaining notes are on the crystal's structure and ground state.", "The crystal lies 8 meV per atom above another structure of this formula, one from our own calculations in space group Pbam."]}, "run_times": {"this_property": ["r²SCAN+SOC single point with band energies (16 atoms, 36 k-points, with a search for the band edges over many further k-points): 56 s on 16 vCPUs (AMD EPYC)."]}}